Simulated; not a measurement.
{"formula": "Ga2O3", "space_group": "C2/m", "property": "the elastic constants, and the bulk, shear and Young's moduli", "method": {"name": "small strains, starting from the crystal as relaxed in MS2", "program": "VASP 6.6.1", "run_in": "MS2", "as_run": ["VASP strained the relaxed crystal, in MS2."], "in_general": "The cell is strained slightly along each independent direction, its atoms are relaxed, and the elastic constants are read from the stresses, in the ground state's own method and magnetic order. The moduli are Hill's means for a dense polycrystal at 0 K. They say how a perfect crystal gives at first, and nothing of when it yields or breaks. Our DFT code, VASP or ABINIT gives the forces and stresses, and our own scripts fit the constants to them. Outside our DFT code they also relax the atoms, and they correct VASP's stress for its cutoff."}, "notes": ["VASP strained the relaxed crystal, in MS2."], "values": {"bulk_modulus_in_GPa": 174, "shear_modulus_in_GPa": 73, "Young's_modulus_in_GPa": 193}, "structure": {"cell": {"a": 12.277, "b": 3.049, "c": 5.82, "beta": 103.76}, "sites": [["Ga", "4i", 0.0909, 0, 0.2958], ["Ga", "4i", 0.3413, 0, 0.1854], ["O", "4i", 0.1655, 0, 0.6103], ["O", "4i", 0.1732, 0, 0.0626], ["O", "4i", 0.4962, 0, 0.7555]], "relaxed_in": "MS2", "starting_structure": "a measured one from the Crystallography Open Database"}, "notes_on_the_results": {"notes": ["Elastic constants in GPa (atoms relaxed under strains of about 1%, x along a and y in the plane of a and b): C₁₁ = 229, C₁₂ = 122, C₁₃ = 132, C₂₂ = 336, C₂₃ = 81.5, C₃₃ = 337, C₄₄ = 49.6, C₅₅ = 69.0, C₆₆ = 91.9, C₁₅ = −18.3, C₂₅ = 12.0, C₃₅ = 6.5, C₄₆ = 19.4.", "A polycrystal, by Hill's mean: bulk modulus 174 GPa, shear modulus 73.4 GPa, Young's modulus 193 GPa, Poisson's ratio 0.31."]}, "run_times": {"this_calculation": ["The learned potential PET-OMat, finite-difference Hessian to precondition DFT's relaxation, 9 runs (10 atoms): 12 to 17 s each on 4 vCPUs (Intel Xeon), summing to 2.2 min.", "VASP, MS2 relaxation in a fixed cell for the elastic constants, 9 runs (10 atoms, 200 k-points): from 3.1 min (3 steps) to 11 min (6 steps) on 16 vCPUs, summing to 65 min.", "Together these used 18 vCPU-hours."]}}